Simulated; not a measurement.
{"formula": "PbPrO2Cl", "space_group": "P2_1/m", "property": "effective masses", "method": {"name": "r²SCAN without spin–orbit coupling or phonons, as the bare bands' conductivity masses, averaged over each edge's carriers at 300 K", "program": "Our DFT code and BoltzTraP2 26.3.1", "known_error": "We have no test with 4f electrons in the core, and in our tests against HSE06 with spin–orbit coupling, r²SCAN's mean masses were 8% off for the electrons of 12 semiconductors and 13% off for the holes of nine, which were mostly too light."}, "notes": ["A carrier's mass is the harmonic mean over directions.", "The distance to the next band is the least at one k-point, among the states within 0.1 eV of the edge.", "Spin–orbit coupling on its heavy atoms can change the masses markedly.", "Real 4f levels, which are left out, can lie within the gap, and then take the place of a band edge.", "Coordinates of k are in the reciprocal axes of the conventional cell.", "The remaining notes are on the crystal's structure and ground state.", "Pr is calculated as trivalent, with its 4f electrons held in the core, so their moment and levels are left out. Its PAW file is pslibrary's, regenerated with an added f projector that was set by agreement with VASP.", "Pr's filled 4f level can really lie above the anions' bands, and narrow the gap greatly.", "The gap in r²SCAN is usually too narrow, unless a real 4f level lies inside it.", "With spin–orbit coupling a gap in r²SCAN is usually too narrow, so it needn't be nearer the real one than the gap without.", "The ground state's values with spin–orbit coupling are our DFT code's without it, plus the changes that VASP finds in r²SCAN, since our DFT code can't add it with our PAW files that hold 4f electrons in the core."], "caution": "The crystal's structure or ground state is in some doubt; see the notes after the results.", "values": {"electron_mass_mₑ": 1.1, "electron_masses_by_direction_mₑ": {"along b": 0.55, "at 2° from the normal to the ab plane": 1.3, "at 2° from a": 3.7}, "electron_density_of_states_mass_mₑ": 1.4, "effective_density_of_conduction_states_at_300_K_per_cm3": 4.2e+19, "conduction_bottom_at": "zone-boundary point k = (0.5, 0, −0.5)", "distance_to_the_next_conduction_band_eV": 0.73, "hole_mass_mₑ": 2.2, "hole_masses_by_direction_mₑ": {"at 4° from a": 1.2, "along b": 3.0, "at 4° from the normal to the ab plane": 5.4}, "hole_density_of_states_mass_mₑ": 2.3, "effective_density_of_valence_states_at_300_K_per_cm3": 8.9e+19, "valence_top_at": "Γ", "distance_to_the_next_valence_band_eV": 0.71}, "structure": {"cell": {"a": 6.95, "b": 4.067, "c": 8.354, "beta": 108.55}, "sites": [["Pb", "2e", 0.1779, 0.25, 0.4259], ["Pr", "2e", 0.1714, 0.25, 0.9199], ["O", "2e", 0.0092, 0.25, 0.6258], ["O", "2e", 1.001, 0.25, 0.1257], ["Cl", "2e", 0.5526, 0.25, 0.8366]], "relaxed_in": "r²SCAN", "starting_structure": "a calculated one from the Alexandria database"}, "ground_state": {"method": "r²SCAN", "program": "our DFT code", "energy_above_hull_meV_per_atom": 18, "magnetic_order_without_4f_moments": "none"}, "notes_on_the_results": {"notes": ["The remaining notes are on the crystal's structure and ground state.", "The ground state's band edges weren't searched for again with spin–orbit coupling, so its gap with that may be too wide."]}, "run_times": {"this_property": ["Our DFT code, r²SCAN single point with band energies, 2 runs (10 atoms, 48 k-points): 9 s (bands at 5 k-points) and 17 s (bands at 74 k-points) on 4 vCPUs (Intel Xeon).", "Our DFT code, r²SCAN single point with band energies, 4 runs (10 atoms, 48 k-points): from 10 s (bands at 320 k-points) to 37 s (bands at 294 k-points) on 16 vCPUs (Intel Xeon), summing to 95 s.", "BoltzTraP2, band interpolation and Boltzmann transport (10 atoms, 3 bands, 593 irreducible k-points): 25 s on 4 vCPUs (AMD EPYC).", "Together these used 29 vCPU-minutes."]}}